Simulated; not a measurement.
{"formula": "Sr2Ca5Ag2", "space_group": "Cmce", "property": "relaxed structure and formation energy", "method": {"name": "r²SCAN", "program": "dft", "known_error": "On alloys and other crystals with few anions or none in our tests, it missed measured formation enthalpies by 0.05 eV per atom and volumes by 1.5% on average. Its competing phases and elements may have used any of our builds. Put on one zero, their energies agreed within 0.13 meV per atom in nine of ten, but about one magnetic run in fifty ended in another state."}, "notes": ["A learned potential took the relaxation's first steps, and DFT finished it. No distortion of lower symmetry was looked for, except any that an order of spins or orbitals brings, so the crystal may be unstable against one.", "The hull is built from a list of measured and predicted phases of these elements, in the same method. Most of those were relaxed by a learned potential and then loosely by DFT, which in a few left the potential's cell as it was.", "In our tests the cohesive energies of 22 transition metals missed by 0.4 eV per atom on average, and a compound carries its elements' errors in proportion.", "The states at the Fermi level are averaged over about 0.1 eV.", "A label such as Ca1 counts that element's sites, in the structure's order.", "The formation energy is relative to fcc Sr (ferromagnetic in r²SCAN, unlike the real metal; the moments lower that metal by about 8 meV per Sr atom), fcc Ca and fcc Ag.", "Our list of phases has no other structure of this formula, so none was compared."], "caution": "Some of these results are doubtful; see the notes after them.", "structure": {"cell": {"a": 21.627, "b": 8.034, "c": 8.033}, "sites": [["Sr", "8d", 0.2296, 0, 0], ["Ca", "4a", 0, 0, 0], ["Ca", "16g", 0.1, 0.1719, 0.3281], ["Ag", "8f", 0, 0.1244, 0.6242]], "relaxed_in": "r²SCAN", "before_relaxation": {"source": "a calculated one from the Alexandria database", "space_group": "Cmce", "cell": {"a": 21.597, "b": 7.996, "c": 8.002}, "sites": [["Sr", "8d", 0.2312, 0, 0], ["Ca", "4a", 0, 0, 0], ["Ca", "16g", 0.1022, 0.1729, 0.3271], ["Ag", "8f", 0, 0.1262, 0.626]]}}, "values": {"formation_energy_eV_per_atom": -0.126, "energy_above_hull_meV_per_atom": 32, "cohesive_energy_eV_per_atom": 2.32, "band_gap_eV": 0.0, "states_at_fermi_level_per_eV_per_atom": 0.85, "unenhanced_sommerfeld_coefficient_mJ_per_K2_per_mol_of_atoms": 2.01, "density_g_per_cm3": 2.81, "volume_Å3_per_atom": 38.77, "magnetic_order": "ferromagnetic", "kind_of_order_is_decided_in_this_method": false, "net_moment_μB_per_formula_unit": 0.62, "dimensions_of_bonding": 3, "is_polar": false, "nearest_neighbours_Å": {"Ag–Ag": 2.82, "Ca–Ag": 3.17, "Sr–Ca": 4.09}, "neighbours": {"Sr": "6 Ca (4 at 4.09 and 2 at 4.17 Å) and 4 Sr at 4.11 Å", "Ca1": "4 Ag at 3.18 Å and 8 Ca at 3.68 Å [distorted cuboctahedron]", "Ca2": "3 Ag (1 at 3.17 and 2 at 3.24 Å), 3 Ca (2 at 3.68 and 1 at 3.91 Å) and 3 Sr (2 at 4.09 and 1 at 4.17 Å)", "Ag": "1 Ag at 2.82 Å and 8 Ca (2 at 3.17, 2 at 3.18 and 4 at 3.24 Å)"}, "lowest_mixture_of_other_formulas": [{"formula": "Ca5Ag3", "space_group": "I4/mcm", "share_of_atoms": 0.444, "formation_energy_eV_per_atom": -0.257, "structure_is_from": "the Materials Project"}, {"formula": "Sr2Ca", "space_group": "P-3m1", "share_of_atoms": 0.333, "formation_energy_eV_per_atom": -0.01, "structure_is_from": "our own calculations"}, {"formula": "Ca3Ag", "space_group": "Pnma", "share_of_atoms": 0.222, "formation_energy_eV_per_atom": -0.178, "structure_is_by_analogy": true}], "energy_above_that_mixture_meV_per_atom": 32}, "notes_on_the_results": {"notes": ["The magnetic order is undecided, since the lowest states are too close to rank with confidence. DFT often gives a metal weak moments that the real one lacks, so this one's may not be real."]}, "run_times": {"relaxation_and_ground_state": ["The learned potential PET-MAD, first guess at the structure, which DFT may not use (18 atoms): 18 s on 4 vCPUs (AMD EPYC).", "r²SCAN single point (18 atoms, 16 k-points, spin-polarised): 36 s on 4 vCPUs (AMD EPYC).", "r²SCAN single point, 8 runs (light settings): from 20 s (18 atoms, 72 k-points, spin-polarised) to 3.3 min (36 atoms, 36 k-points, spin-polarised) on 16 vCPUs, summing to 7.4 min.", "r²SCAN relaxation, 3 runs (18 atoms): from 38 s (144 k-points, 3 steps) to 96 s (75 k-points, spin-polarised, 6 steps) on 16 vCPUs, summing to 3.4 min.", "r²SCAN single point with band energies (18 atoms, 144 k-points, bands at 62 k-points, spin-polarised): 1.9 min on 16 vCPUs (Intel Xeon).", "Together these used 3.5 vCPU-hours."]}}